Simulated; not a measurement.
{"material": "CaAuCd", "space_group": "Pnma (62)", "method": "Plane-wave PAW DFT in our DFT code, on a perfect, fully ordered crystal, which may really be disordered, or stable only at another pressure or temperature. The main method, r²SCAN, relaxed it at 0 K within its space group, and searched its primitive cell for a lower electronic or magnetic state. Its Fermi surface is in r²SCAN, PBEsol, LAK (the meta-GGA of Lebeda, Aschebrock and Kümmel), HSE06 and r²SCAN with spin–orbit coupling, all from that structure and any moments, with no further search. Spin–orbit coupling is left out unless it's named. The interpolated bands were cut into sheets at a row of energies, for a thermal mean at 295 K, and Chambers's formula was summed over the electrons' semiclassical orbits on them, without magnetic breakdown. Except in any section on phonons, the scattering isn't calculated. Every state is assumed to have either the same mean free path λ or the same relaxation time, whose size then cancels from the weak-field Hall coefficient. In r²SCAN, PBEsol, LAK, HSE06 and r²SCAN with spin–orbit coupling the sheets are the program's coarser ones, since the run with the usual ones failed. The Hall tensors for assumed scattering in r²SCAN, PBEsol, LAK, HSE06 and r²SCAN with spin–orbit coupling, at 295 K, and any bands' parts of them, come instead from further runs, in which our own code summed the weak-field limit of Chambers's formula over the sheets' triangles, with no orbits. Those sheets were cut at the usual accuracy, though in PBEsol, LAK and HSE06 without the program's optional refinement.", "definitions": "The Hall tensor R is that of E = (R B) × J, and is negative for electrons. Its mean is a third of its trace. The Hall density is 1/|eR|, from that mean, and counts the carriers only for a single round pocket. ρλ is the resistivity times an equal path, and its mean is that of the mean conductivity. The Hall mobility is the size of the mean R over the mean resistivity, so in an anisotropic metal it mixes directions. It's left out where the anisotropy is extreme, or puts it above the mobility for every choice of axes. The ballistic conductance is per area of the named plane. x lies along a, y in the plane of a and b, and z at right angles to both.", "tests": "Our tests, as shares of a Hall tensor's largest component (or of 0.5e-10 m³/C, if that is more), for assumed scattering: in the main method, finer meshes and sheets moved about 4,000 metals' tensors at 0 K by a median 0.3%, about one in 100 by over 10%, and the worst by 56%. Our own sum over the triangles stands in for the orbits where the usual sheets failed, where ρλ differs over tenfold between directions, or where the tensors at 0 and 295 K lie very far apart. In PBEsol, VASP with BoltzTraP2 repeated 131 cells of up to 8 atoms within a median 2.5% for equal paths and 5% for equal times, though a tenth were over about 20% off, and the worst 73%. The finer settings moved the mean transverse magnetoresistance at 100 T nm by a median 0.3% of itself and up to 20%, where it's over 0.001%. HSE06's k-mesh is twice as coarse as the others', and neither it nor the phonons' meshes were tested.", "lab_check": "Our Hall coefficients missed their lab check, which was fixed beforehand for equal paths. In 15 nonmagnetic compounds at room temperature, two of them silicides and none an aluminide, the main method's differed from the measured ones by a median 59%, with one sign wrong, and 5 of 14 elements' signs were wrong too. For equal times the compounds' differed by 57%, with no sign wrong. With the phonons' own scattering they differed by 39%, with no sign wrong, in the 14 that gave a value. Most of the measurements are of films or were read off figures, and three doubtful ones were left out. Other studies of three of our worst misses, which we looked for only afterwards, differ from those used by up to tenfold and lie nearer to ours, so these figures may overstate our errors up to twofold.", "series": ["Crystals in Pnma with 4 Ca, 4 Cd and 4 X in the primitive cell: Hall coefficients", "Crystals in Pnma with 4 Au, 4 Ca and 4 X in the primitive cell: Hall coefficients"], "doubts": ["Some of these results are doubtful; see the notes after them."], "with_the_phonons'_scattering": "Its phonons weren't calculated, so its stability is unchecked too.", "Hall_coefficient_at_295_K_for_assumed_scattering_1e-10_m3_C": {"r²SCAN": {"equal_mean_free_paths": {"field along a": 3.01, "field along b": -2.07, "field along c": 1.38, "mean": 0.775}, "equal_relaxation_times": {"field along a": 3.9, "field along b": -2.38, "field along c": -0.153, "mean": 0.457}}, "PBEsol": {"equal_mean_free_paths": {"field along a": 2.94, "field along b": -1.47, "field along c": 1.04, "mean": 0.84}, "equal_relaxation_times": {"field along a": 3.76, "field along b": -1.95, "field along c": -0.138, "mean": 0.558}}, "LAK": {"equal_mean_free_paths": {"field along a": 3.09, "field along b": -2.2, "field along c": 1.6, "mean": 0.828}, "equal_relaxation_times": {"field along a": 3.72, "field along b": -2.31, "field along c": 0.005, "mean": 0.472}}, "HSE06": {"equal_mean_free_paths": {"field along a": 2.39, "field along b": -1.39, "field along c": 1.64, "mean": 0.879}, "equal_relaxation_times": {"field along a": 3.56, "field along b": -1.93, "field along c": 0.007, "mean": 0.548}}, "r²SCAN with spin–orbit coupling": {"equal_mean_free_paths": {"field along a": 3.17, "field along b": -2.36, "field along c": 2.73, "mean": 1.18}, "equal_relaxation_times": {"field along a": 4.66, "field along b": -2.96, "field along c": 1.68, "mean": 1.13}}}, "its_mean_for_equal_paths": {"sign": "All 5 methods with a value have it positive, though they share that assumption.", "range_across_methods_1e-10_m3_C": 0.405, "as_percent_of_their_mean_size": 45.0}, "from_that_mean": {"r²SCAN": {"sign": "as of holes", "Hall_density_1e22_per_cm3": 8.06, "Hall_density_per_atom": 1.9, "Hall_mobility_for_each_nm_of_path_cm2_V_s": 0.459}, "PBEsol": {"sign": "as of holes", "Hall_density_1e22_per_cm3": 7.43, "Hall_density_per_atom": 1.75, "Hall_mobility_for_each_nm_of_path_cm2_V_s": 0.504}, "LAK": {"sign": "as of holes", "Hall_density_1e22_per_cm3": 7.53, "Hall_density_per_atom": 1.77, "Hall_mobility_for_each_nm_of_path_cm2_V_s": 0.489}, "HSE06": {"sign": "as of holes", "Hall_density_1e22_per_cm3": 7.1, "Hall_density_per_atom": 1.67, "Hall_mobility_for_each_nm_of_path_cm2_V_s": 0.54}, "r²SCAN with spin–orbit coupling": {"sign": "as of holes", "Hall_density_1e22_per_cm3": 5.29, "Hall_density_per_atom": 1.25, "Hall_mobility_for_each_nm_of_path_cm2_V_s": 0.645}}, "by_band_in_r²SCAN_for_equal_paths": {"about": "The bands near the Fermi level, upwards in energy, but for those with next to no part. Two that a screw axis sticks together on a face of the zone count as one.", "bands": [{"percent_of_the_conductivity": 9.4, "part_of_the_mean_Hall_coefficient_1e-10_m3_C": 1.51}, {"percent_of_the_conductivity": 47.1, "part_of_the_mean_Hall_coefficient_1e-10_m3_C": 0.592}, {"percent_of_the_conductivity": 43.3, "part_of_the_mean_Hall_coefficient_1e-10_m3_C": -1.12}, {"percent_of_the_conductivity": 0.2, "part_of_the_mean_Hall_coefficient_1e-10_m3_C": -0.202}]}, "magnetoresistance": {"about": "The rise of the resistivity in a field, in % and to no finer than 0.001, for equal paths. It depends only on the field times the path. A mean is over fields and currents along x, y and z. These values have no lab check.", "transverse_mean": {"r²SCAN": {"100 T nm": 3.1, "1000 T nm": 58.0}, "PBEsol": {"100 T nm": 3.2, "1000 T nm": 59.0}, "LAK": {"100 T nm": 3.1, "1000 T nm": 57.0}, "HSE06": {"100 T nm": 3.4, "1000 T nm": 60.0}, "r²SCAN with spin–orbit coupling": {"100 T nm": 2.8, "1000 T nm": 57.0}}, "longitudinal_mean": {"r²SCAN": {"100 T nm": 1.4, "1000 T nm": 20.0}, "PBEsol": {"100 T nm": 1.4, "1000 T nm": 21.0}, "LAK": {"100 T nm": 1.4, "1000 T nm": 20.0}, "HSE06": {"100 T nm": 1.5, "1000 T nm": 21.0}, "r²SCAN with spin–orbit coupling": {"100 T nm": 0.81, "1000 T nm": 15.0}}, "in_r²SCAN_at_100_T_nm": {"field along x": {"current along x": 1.5, "current along y": 2.0, "current along z": 4.7}, "field along y": {"current along x": 2.6, "current along y": 0.76, "current along z": 2.5}, "field along z": {"current along x": 4.1, "current along y": 2.9, "current along z": 1.8}}}, "Fermi_surface": {"r²SCAN": {"rho_lambda_1e-16_ohm_m2": {"along a": 19.2, "along b": 14.2, "along c": 18.1, "mean": 16.9}, "mean_speed_1e5_m_s": 6.96, "ballistic_conductance_1e15_S_m2": {"(001)": 0.419, "(100)": 0.392, "(010)": 0.459, "(110)": 0.478, "(101)": 0.41, "(011)": 0.476, "(111)": 0.476}}, "PBEsol": {"rho_lambda_1e-16_ohm_m2": {"along a": 18.7, "along b": 14.2, "along c": 17.9, "mean": 16.7}, "mean_speed_1e5_m_s": 6.7, "ballistic_conductance_1e15_S_m2": {"(001)": 0.425, "(100)": 0.401, "(010)": 0.462, "(110)": 0.485, "(101)": 0.416, "(011)": 0.479, "(111)": 0.481}}, "LAK": {"rho_lambda_1e-16_ohm_m2": {"along a": 19.4, "along b": 14.2, "along c": 18.1, "mean": 16.9}, "mean_speed_1e5_m_s": 7.01, "ballistic_conductance_1e15_S_m2": {"(001)": 0.418, "(100)": 0.388, "(010)": 0.457, "(110)": 0.477, "(101)": 0.407, "(011)": 0.476, "(111)": 0.475}}, "HSE06": {"rho_lambda_1e-16_ohm_m2": {"along a": 18.4, "along b": 14.0, "along c": 17.1, "mean": 16.3}, "mean_speed_1e5_m_s": 8.04, "ballistic_conductance_1e15_S_m2": {"(001)": 0.438, "(100)": 0.408, "(010)": 0.466, "(110)": 0.491, "(101)": 0.428, "(011)": 0.491, "(111)": 0.49}}, "r²SCAN with spin–orbit coupling": {"rho_lambda_1e-16_ohm_m2": {"along a": 21.4, "along b": 14.6, "along c": 20.6, "mean": 18.3}, "mean_speed_1e5_m_s": 6.47, "ballistic_conductance_1e15_S_m2": {"(001)": 0.37, "(100)": 0.35, "(010)": 0.439, "(110)": 0.452, "(101)": 0.372, "(011)": 0.451, "(111)": 0.448}}}, "at_0_K": {"Hall_coefficient_1e-10_m3_C": {"r²SCAN": {"equal_mean_free_paths": {"field along a": 3.37, "field along b": -2.02, "field along c": 2.4, "mean": 1.25}, "equal_relaxation_times": {"field along a": 4.14, "field along b": -2.5, "field along c": -0.238, "mean": 0.467}}}, "largest_change_of_a_component_with_finer_meshes_and_sheets_in_r²SCAN": {"equal_mean_free_paths": {"1e-10_m3_C": 0.037, "percent_of_the_largest_component": 1.1}, "equal_relaxation_times": {"1e-10_m3_C": 0.008, "percent_of_the_largest_component": 0.2}}}, "copper_calculated_likewise": {"Hall_coefficient_at_295_K_1e-10_m3_C": {"with_the_phonons'_scattering": {"r²SCAN": -0.399, "PBEsol": -0.389, "RPBE": -0.477}, "equal_mean_free_paths": {"r²SCAN": -0.357, "PBEsol": -0.358, "LAK": -0.35, "HSE06": -0.375}, "equal_relaxation_times": {"r²SCAN": -0.452, "PBEsol": -0.453, "LAK": -0.444, "HSE06": -0.472}}, "transverse_magnetoresistance_at_100_T_nm_percent": {"r²SCAN": 0.027, "PBEsol": 0.027, "LAK": 0.027, "HSE06": 0.028}}, "structure_in_r²SCAN": {"conventional_cell": {"lengths_A": [7.3634, 4.3586, 8.7954], "angles_deg": [90.0, 90.0, 90.0]}, "primitive_vectors_A": [[7.3634, 0.0, 0.0], [0.0, 4.3586, 0.0], [0.0, 0.0, 8.7954]], "fractional_sites": [["Ca", 0.0423, 0.25, 0.1805], ["Ca", 0.4577, 0.75, 0.6805], ["Ca", 0.9577, 0.75, 0.8195], ["Ca", 0.5423, 0.25, 0.3195], ["Au", 0.2512, 0.25, 0.8702], ["Au", 0.2488, 0.75, 0.3702], ["Au", 0.7488, 0.75, 0.1298], ["Au", 0.7512, 0.25, 0.6298], ["Cd", 0.1412, 0.25, 0.5598], ["Cd", 0.3588, 0.75, 0.0598], ["Cd", 0.8588, 0.75, 0.4402], ["Cd", 0.6412, 0.25, 0.9402]]}, "notes_on_the_results": {"doubts": ["In HSE06 the program warned of a possible lower state, with a gap or unpaired spins, though true metals can get that warning too. None was searched for.", "For a field along at least one axis, the Hall coefficient's sign depends on the scattering.", "In r²SCAN its bands' parts of the mean Hall coefficient for equal paths nearly cancel, so unequal scattering could change even its sign."]}, "run_times": ["r²SCAN relaxation of the crystal, with a search for lower electronic states, in our DFT code (12 atoms): 204 s on 32 vCPUs (Intel Xeon).", "r²SCAN Fermi sheets at 295 K, with their orbits in a magnetic field, in our DFT code, in which at least one calculation stopped for want of memory: 145 s on 16 vCPUs (AMD EPYC).", "r²SCAN Fermi sheets at 295 K, with their orbits in a magnetic field, in our DFT code (12 atoms): 207 s on 16 vCPUs (Intel Xeon).", "r²SCAN Fermi sheets at 0 K, with their orbits in a magnetic field, in our DFT code, 2 runs (12 atoms): 155 to 160 s each on 16 vCPUs (Intel Xeon).", "PBEsol Fermi sheets at 295 K, with their orbits in a magnetic field, in our DFT code, in which at least one calculation stopped for want of memory: 325 s on 16 vCPUs (Intel Xeon).", "PBEsol Fermi sheets at 295 K, with their orbits in a magnetic field, in our DFT code (12 atoms): 91 s on 16 vCPUs (Intel Xeon).", "LAK Fermi sheets at 295 K, with their orbits in a magnetic field, in our DFT code, in which at least one calculation stopped for want of memory: 419 s on 16 vCPUs (Intel Xeon).", "LAK Fermi sheets at 295 K, with their orbits in a magnetic field, in our DFT code (12 atoms): 74 s on 16 vCPUs (AMD EPYC).", "HSE06 Fermi sheets at 295 K, with their orbits in a magnetic field, in our DFT code, in which at least one calculation stopped for want of memory: 203 s on 16 vCPUs (AMD EPYC).", "HSE06 Fermi sheets at 295 K, with their orbits in a magnetic field, in our DFT code (12 atoms): 320 s on 16 vCPUs (Intel Xeon).", "r²SCAN with spin–orbit coupling Fermi sheets at 295 K, with their orbits in a magnetic field, in our DFT code, in which at least one calculation stopped for want of memory: 627 s on 16 vCPUs (AMD EPYC).", "r²SCAN with spin–orbit coupling Fermi sheets at 295 K, with their orbits in a magnetic field, in our DFT code (12 atoms): 195 s on 16 vCPUs (Intel Xeon).", "r²SCAN Fermi sheets at 295 K, for the sum over their triangles, in our DFT code (12 atoms): 925 s on 16 vCPUs (Intel Xeon).", "PBEsol Fermi sheets at 295 K, for the sum over their triangles, in our DFT code (12 atoms): 63 s on 16 vCPUs (AMD EPYC).", "LAK Fermi sheets at 295 K, for the sum over their triangles, in our DFT code (12 atoms): 51 s on 16 vCPUs (AMD EPYC).", "HSE06 Fermi sheets at 295 K, for the sum over their triangles, in our DFT code (12 atoms): 115 s on 16 vCPUs (AMD EPYC).", "r²SCAN with spin–orbit coupling Fermi sheets at 295 K, for the sum over their triangles, in our DFT code, 2 runs (12 atoms): 344 to 2,063 s each on 16 vCPUs (Intel Xeon)."]}